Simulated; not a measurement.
{"formula": "Hf2Ru5GaB2", "space_group": "P4/mbm", "property": "relaxed structure and formation energy", "method": {"name": "r²SCAN", "program": "dft", "known_error": "On alloys and other crystals with few anions or none in our tests, it missed measured formation enthalpies by 0.05 eV per atom and volumes by 1.5% on average. Its competing phases and elements may have used any of our builds. Put on one zero, their energies agreed within 0.13 meV per atom in nine of ten, but about one magnetic run in fifty ended in another state."}, "notes": ["A learned potential took the relaxation's first steps, and DFT finished it. No distortion of lower symmetry was looked for, except any that an order of spins or orbitals brings, so the crystal may be unstable against one.", "The values with spin–orbit coupling rest on a further run, with no atom moved. All the others leave it out.", "The hull is built from a list of measured and predicted phases of these elements, in the same method. Most of those were relaxed by a learned potential and then loosely by DFT, which in a few left the potential's cell as it was.", "In our tests the cohesive energies of 22 transition metals missed by 0.4 eV per atom on average, and a compound carries its elements' errors in proportion.", "The states at the Fermi level are averaged over about 0.1 eV.", "A label such as Ru1 counts that element's sites, in the structure's order.", "Our list of phases has no other structure of this formula, so none was compared."], "structure": {"cell": {"a": 9.287, "c": 3.057}, "sites": [["Hf", "4g", 0.1754, 0.6754, 0], ["Ru", "2c", 0, 0.5, 0.5], ["Ru", "8j", 0.0707, 0.215, 0.5], ["Ga", "2a", 0, 0, 0], ["B", "4g", 0.3753, 0.8753, 0]], "relaxed_in": "r²SCAN", "before_relaxation": {"source": "a calculated one from the Alexandria database", "space_group": "P4/mbm", "cell": {"a": 9.349, "c": 3.08}, "sites": [["Hf", "4g", 0.1755, 0.6755, 0], ["Ru", "2c", 0, 0.5, 0.5], ["Ru", "8j", 0.0705, 0.2155, 0.5], ["Ga", "2a", 0, 0, 0], ["B", "4g", 0.3751, 0.8751, 0]]}}, "values": {"formation_energy_eV_per_atom": -0.702, "energy_above_hull_meV_per_atom": 0, "cohesive_energy_eV_per_atom": 6.65, "band_gap_eV": 0.0, "states_at_fermi_level_per_eV_per_atom": 0.58, "unenhanced_sommerfeld_coefficient_mJ_per_K2_per_mol_of_atoms": 1.37, "density_g_per_cm3": 12.01, "volume_Å3_per_atom": 13.18, "magnetic_order": "none", "formation_energy_with_spin_orbit_eV_per_atom": -0.704, "band_gap_with_spin_orbit_eV": 0.0, "states_at_fermi_level_with_spin_orbit_per_eV_per_atom": 0.59, "dimensions_of_bonding": 3, "is_polar": false, "nearest_neighbours_Å": {"Ru–B": 2.19, "Ru–Ga": 2.6, "Hf–B": 2.63}, "neighbours": {"Hf": "3 B (1 at 2.63 and 2 at 2.83 Å), 10 Ru (2 at 2.76, 4 at 2.83 and 4 at 2.93 Å) and 2 Hf at 3.06 Å", "Ru1": "4 B at 2.24 Å, 6 Ru (4 at 2.73 and 2 at 3.06 Å) and 4 Hf at 2.76 Å", "Ru2": "2 B at 2.19 Å (88° apart), 2 Ga at 2.60 Å, 6 Ru at 2.73 to 3.06 Å and 4 Hf (2 at 2.83 and 2 at 2.93 Å)", "Ga": "8 Ru at 2.60 Å [cube]", "B": "6 Ru (4 at 2.19 and 2 at 2.24 Å) and 3 Hf (1 at 2.63 and 2 at 2.83 Å)"}, "shortest_distances_of_other_pairs_Å": {"Ga–Ga": 3.06, "Hf–Ga": 3.43}, "lowest_mixture_of_other_formulas": [{"formula": "Hf2Ru5B4", "space_group": "Pbam", "share_of_atoms": 0.412, "formation_energy_eV_per_atom": -0.624, "structure_is_by_analogy": true}, {"formula": "HfRu3Ga2", "space_group": "P-3m1", "share_of_atoms": 0.3, "formation_energy_eV_per_atom": -0.582, "structure_is_from": "Alexandria"}, {"formula": "Hf3Ru5B2", "space_group": "P4/mbm", "share_of_atoms": 0.25, "formation_energy_eV_per_atom": -0.73, "structure_is_by_analogy": true}, {"formula": "Ru", "share_of_atoms": 0.037}], "energy_above_that_mixture_meV_per_atom": -88}, "notes_on_the_results": {"notes": ["The formation energy is relative to hcp Hf, hcp Ru, α-Ga and α-rhombohedral B.", "The relaxed crystal is itself among the listed phases, one from Alexandria.", "No lower state came from starting with parallel or opposed spins."]}, "run_times": {"relaxation_and_ground_state": ["The learned potential PET-MAD, first guess at the structure, which DFT may not use (20 atoms): 20 s on 4 vCPUs (AMD EPYC).", "r²SCAN single point, 7 runs (20 atoms): from 12 s (126 k-points, light settings) to 26 s (126 k-points, spin-polarised, light settings) on 4 vCPUs, summing to 2.3 min.", "r²SCAN single point, 6 runs: from 14 s (20 atoms, 324 k-points) to 32 s (40 atoms, 72 k-points, spin-polarised, light settings) on 16 vCPUs, summing to 2.1 min.", "r²SCAN relaxation (20 atoms, 144 k-points, 5 steps): 12 s on 16 vCPUs (AMD EPYC).", "r²SCAN single point with band energies (20 atoms, 162 k-points, bands at 114 k-points): 16 s on 16 vCPUs (AMD EPYC).", "r²SCAN single point with density of states (20 atoms, 108 k-points, 864-point k-mesh for the density of states): 15 s on 16 vCPUs (AMD EPYC).", "r²SCAN+SOC single point with density of states (20 atoms, 108 k-points, 864-point k-mesh for the density of states): 63 s on 16 vCPUs (AMD EPYC).", "Together these used 72 vCPU-minutes."]}}